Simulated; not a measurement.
{"formula": "Sc6Pd5Cu", "space_group": "Immm", "property": "plasma frequency and Fermi velocity", "method": {"name": "r²SCAN", "program": "The DFT code and BoltzTraP2 26.3.1", "known_error": "In our tests on 28 metals, its plasma frequencies missed the measured ones by 13% in the median and were mostly too high, most of all in the magnets Fe and FeSn, at 1.7 and 2.6 times the measured."}, "notes": ["BoltzTraP2 interpolated the bands from 8410 irreducible k-points. The sums over the Fermi surface are at 300 K, without spin–orbit coupling. The plasma frequency is Drude's, unscreened. All electrons are taken to have one mean free path λ, which isn't calculated. Correlations that make electrons heavier are left out."], "values": {"plasma_frequency_eV": 5.57, "rms_fermi_velocity_1e5_m_per_s": 5.75, "resistivity_times_mean_free_path_1e-16_ohm_m2": 9.52, "lowest_plasma_frequency_eV": 5.25, "highest_plasma_frequency_eV": 5.89, "resistivity_times_mean_free_path_along_best_axis_1e-16_ohm_m2": 8.68, "resistivity_times_mean_free_path_along_worst_axis_1e-16_ohm_m2": 10.6}, "structure": {"cell": {"a": 4.64, "b": 6.588, "c": 13.921}, "sites": [["Sc", "4g", 0, 0.2518, 0], ["Sc", "8l", 0, 0.2491, 0.3345], ["Pd", "2b", 0, 0.5, 0.5], ["Pd", "4i", 0, 0, 0.1685], ["Pd", "4j", 0.5, 0, 0.3336], ["Cu", "2c", 0.5, 0.5, 0]], "relaxed_in": "r²SCAN", "starting_structure": "a calculated one from the Alexandria database"}, "ground_state": {"method": "r²SCAN", "program": "dft", "energy_above_hull_meV_per_atom": 1, "magnetic_order": "none"}, "notes_on_the_results": {"notes": ["The plasma frequency is 5.89 eV along a, 5.56 along b and 5.25 along c, with a root mean square of 5.57. On their own k-mesh, these sums have 0.64 states per eV and atom at the Fermi level.", "The resistivity times λ is 8.68 × 10⁻¹⁶ Ω m² along a, 9.45 along b and 10.6 along c, with a harmonic mean of 9.52."]}, "run_times": {"this_property": ["r²SCAN single point with band energies, 22 runs (12 atoms, 192 k-points): from 10 s (bands at 66 k-points) to 42 s (bands at 935 k-points) on 16 vCPUs (AMD EPYC), summing to 11 min.", "BoltzTraP2, band interpolation and Boltzmann transport, 5 runs (12 atoms, 9 bands): from 5 s (66 irreducible k-points) to 54 s (2,800 irreducible k-points) on 4 vCPUs (AMD EPYC), summing to 87 s.", "BoltzTraP2, band interpolation and Boltzmann transport (12 atoms, 9 bands, 8,410 irreducible k-points): 3.6 min on 32 vCPUs (AMD EPYC).", "Together these used 4.9 vCPU-hours."]}}